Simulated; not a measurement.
{"formula": "NaLiBeF4", "space_group": "Pnma", "property": "relaxed structure and formation energy", "method": {"name": "r²SCAN", "program": "dft", "known_error": "On oxides and halides in our tests, it missed measured formation enthalpies by 0.07 eV per atom and volumes by 1% on average. Its competing phases and elements may have used any of our builds. Put on one zero, their energies agreed within 0.13 meV per atom in nine of ten, but about one magnetic run in fifty ended in another state."}, "notes": ["A learned potential took the relaxation's first steps, and DFT finished it. No distortion of lower symmetry was looked for, except any that an order of spins or orbitals brings, so the crystal may be unstable against one.", "The hull is built from a list of measured and predicted phases of these elements, in the same method. Most of those were relaxed by a learned potential and then loosely by DFT, which in a few left the potential's cell as it was.", "A label such as F1 counts that element's sites, in the structure's order.", "The formation energy is relative to bcc Na, bcc Li, hcp Be and F₂ molecules.", "Our list of phases has no other structure of this formula, so none was compared.", "The relaxed crystal is itself among the listed phases, one from the Materials Project.", "The gap of a halide in r²SCAN is typically 25 to 35% too narrow, by our tests."], "values": {"formation_energy_eV_per_atom": -3.295, "energy_above_hull_meV_per_atom": 0, "cohesive_energy_eV_per_atom": 4.72, "band_gap_eV": 8.56, "gap_is_direct": true, "least_direct_gap_eV": 8.56, "density_g_per_cm3": 2.54, "volume_Å3_per_atom": 10.75, "magnetic_order": "none", "dimensions_of_bonding": 3, "is_polar": false, "nearest_neighbours_Å": {"Be–F": 1.53, "Li–F": 1.99, "Na–F": 2.22}, "neighbours": {"Na": "6 F at 2.22 to 2.37 Å [NaF₆ octahedron, angles 65 to 110°]", "Li": "6 F (2 at 1.99, 2 at 2.00 and 2 at 2.12 Å) [LiF₆ octahedron, angles 76 to 104°]", "Be": "4 F (1 at 1.53, 2 at 1.56 and 1 at 1.57 Å) [BeF₄ tetrahedron, angles 104 to 115°]", "F1": "1 Be at 1.57 Å, 2 Li at 2.00 Å and 1 Na at 2.26 Å", "F2": "1 Be at 1.53 Å, 2 Li at 2.12 Å and 1 Na at 2.37 Å", "F3": "1 Be at 1.56 Å, 1 Li at 1.99 Å and 2 Na at 2.22 and 2.32 Å"}, "shortest_distances_of_other_pairs_Å": {"Li–Be": 2.54, "Na–Be": 2.88, "Li–Li": 3.07, "Na–Li": 3.3, "Be–Be": 3.61, "Na–Na": 3.86}, "lowest_mixture_of_other_formulas": [{"formula": "Na3LiBe2F8", "space_group": "P2_1/c", "share_of_atoms": 0.5, "formation_energy_eV_per_atom": -3.274, "structure_is_from": "the Materials Project"}, {"formula": "NaLiBe2F6", "space_group": "C2/c", "share_of_atoms": 0.357, "formation_energy_eV_per_atom": -3.37, "structure_is_from": "our own calculations"}, {"formula": "LiF", "space_group": "Fm-3m", "share_of_atoms": 0.143, "formation_energy_eV_per_atom": -3.171, "structure_is_from": "the Materials Project"}], "energy_above_that_mixture_meV_per_atom": -1}, "structure": {"cell": {"a": 10.69, "b": 6.13, "c": 4.594}, "sites": [["Na", "4c", 0.2265, 0.25, 0.4682], ["Li", "4a", 0, 0, 0], ["Be", "4c", 0.4216, 0.25, 0.9], ["F", "4c", 0.0535, 0.25, 0.7496], ["F", "4c", 0.4241, 0.25, 0.2329], ["F", "8d", 0.1443, 0.5464, 0.2681]], "relaxed_in": "r²SCAN", "before_relaxation": {"source": "a calculated one from the Materials Project", "space_group": "Pnma", "cell": {"a": 10.956, "b": 6.285, "c": 4.678}, "sites": [["Na", "4c", 0.2233, 0.25, 0.4771], ["Li", "4a", 0, 0, 0], ["Be", "4c", 0.4189, 0.25, 0.9045], ["F", "4c", 0.0489, 0.25, 0.7467], ["F", "4c", 0.4228, 0.25, 0.2351], ["F", "8d", 0.146, 0.549, 0.2763]]}}, "notes_on_the_results": {"notes": ["Through its 6 F, Na shares edges with 2 Li and 1 Be, and corners with 4 Na (Na–F–Na 117°), 4 Li and 4 Be. Through its 6 F, Li shares edges with 2 Na, 2 Li and 2 Be, and corners with 4 Na and 2 Be. Through its 4 F, Be shares edges with 1 Na and 2 Li, and corners with 4 Na and 2 Li.", "No moments survive from a start with parallel spins.", "The band gap is direct, at Γ."]}, "run_times": {"relaxation_and_ground_state": ["The learned potential PET-MAD, first guess at the structure, which DFT may not use (28 atoms): 16 s on 4 vCPUs (AMD EPYC).", "r²SCAN single point, 2 runs (28 atoms): 11 s (36 k-points, spin-polarised) and 30 s (126 k-points) on 4 vCPUs.", "r²SCAN relaxation (28 atoms, 36 k-points, 5 steps): 23 s on 4 vCPUs (Intel Xeon 6975P-C).", "r²SCAN single point with band energies, 2 runs (28 atoms, 36 k-points): 12 s (bands at 16 k-points) and 17 s (bands at 67 k-points) on 4 vCPUs.", "Together these used 7.3 vCPU-minutes."]}}